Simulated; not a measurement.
{"title": "C₂H₂(g) → C₂H₂*, at a bare Si atom on otherwise H-covered 3C-SiC(001)-2×1", "sort": "addition to dangling bonds", "process": "epitaxy on 3C-SiC from the vapour, or its doping, pretreatment or contamination", "equation": "C₂H₂(g) → C₂H₂*", "surface": "H-covered 3C-SiC(001)-2×1: rows of dimers, eight to a cell, on the face that ends in Si. Each dangling bond bears H, except at the reacting site. The site is the two atoms of one dimer (Si and Si), of which the first bears nothing and the second H. The step takes place at the first of those two atoms. What it costs to uncover a site isn't counted. In the equation, * marks a group on the surface.", "molecules": ["acetylene"], "series": [{"series": "addition to dangling bonds, as the crystal changes (reaction: C₂H₂(g) → C₂H₂*; face: (001)-2×1; cover of the other sites: H; other atom's group: H)", "what_changes": "the crystal", "here": "3C-SiC, at a bare Si atom"}, {"series": "addition to dangling bonds, as the reaction changes (crystal: 3C-SiC; face: (001)-2×1; cover of the other sites: H; other atom's group: H; at a bare Si atom)", "what_changes": "the reaction", "here": "C₂H₂(g) → C₂H₂*"}], "method": {"slab": "The slab has 7 atomic layers, and was built at the bulk's r²SCAN+rVV10 lattice constants. Its lowest two layers are held, as is the underside's ending of H on dimers. The top's reconstruction and cover were chosen, and weren't tested against others. For this record DFT relaxed all but the 48 held atoms of the slab's 143 (Si₆₄C₄₈H₃₁), in a periodic cell of 12.31 by 12.31 Å at 90° (1.52 nm²) that is 25 Å high.", "dft": "Plane-wave PAW DFT in our DFT code, with a cutoff of 510 eV (around which the plane waves fade out), a 2×2 mesh of k-points shifted from Γ by 0.5 and 0.5 of a step, Gaussian smearing of 0.02 eV and a dipole correction. Each gas is one molecule in a box, at the same cutoff. Structures were converged on r²SCAN+rVV10's own forces, to 0.03 eV/Å unless a doubt says otherwise, by our optimiser, in which a learned potential only chooses the next point. Each energy is then a single point with a search for lower electronic states, magnetic ones included. The values in HSE06-D3(BJ), rev-vdW-DF2, RPBE and ωB97M-V are such single points on r²SCAN+rVV10's structures, and not those methods' own minima or saddles. RPBE has no dispersion term, so can put a state that dispersion binds, as it does a large adsorbed molecule, far too high.", "search": "Paths were searched with the potential PET-MAD (PET-MAD-S 1.6, learned from r²SCAN without spin), with D3(BJ) added. From 1 choice of reacting atoms it relaxed 80 poses with the bonds half made, tried to climb from 7 of them to saddles, and drove the bonds from 10 other starts, and found 10 paths, repeats included. One of the lowest paths was then tried in DFT. Each saddle has a negative curvature in DFT, and was followed down on both sides. A lower path, or another reaction altogether, may exist. Any barrier between the gas and the path's start wasn't searched for in DFT.", "zero_point_terms": "They are harmonic, from the vibrations of 11 atoms at and around the reacting bonds, with all the others held. Each is for r²SCAN+rVV10's own states, and needn't suit a method whose value is between others."}, "known_errors": ["This sort of step missed our check against measurements. Against the measured activation energy of acetylene's sticking on Si(001), with zero-point terms added and the lowest of our mechanisms, r²SCAN+rVV10 was 0.50 eV too low (311% of its size). On the same structures the error was 0.48 eV (302%) in HSE06-D3(BJ), 0.41 eV (255%) in rev-vdW-DF2, 0.01 eV (6%) in RPBE. An apparent activation energy of sticking is only a rough measure of the saddle's energy from the gas.", "In 94 random steps of this kind, a second search with two to four times the tries found a path more than 0.1 eV lower, or one with no barrier, in 6, where barriers averaged 1.0 eV. Six slower ones hadn't ended, and neither search can find a mechanism that wasn't among its routes.", "On our structures, mostly of non-metals, VASP's single points repeated 133 of r²SCAN+rVV10's barriers to 0.008 eV on average (1% of their mean size), and 159 reaction energies to 0.012 eV (1%). A finer k-mesh moved such values by under 0.01 eV on average (under 1%), and by 0.17 eV at most.", "Energies are electronic ones, extrapolated to no smearing, with no zero-point, thermal or entropy terms and no spin–orbit coupling. They hold for this slab and coverage, and the slab's size wasn't varied for this case."], "reacting_bonds": {"site_and_mechanism": "one C atom bonds to the bare site", "bonds_to_form": ["C144–Si11"]}, "outcome": "One saddle was found on the path.", "values": [{"quantity": "barrier", "definition": "The energy of the saddle less that of intermediate 1.", "eV": {"r²SCAN+rVV10": 0.11, "HSE06-D3(BJ)": 0.11, "rev-vdW-DF2": 0.1, "RPBE": 0.21, "ωB97M-V": 0.2}, "agreement": "The slab's 4 methods with dispersion span 0.10 eV, or 91% of r²SCAN+rVV10's value.", "zero_point_term_to_add_eV": {"r²SCAN+rVV10": -0.02}}, {"quantity": "saddle's energy from the gas", "definition": "The energy of the saddle less that of the reactants apart. It's negative where the saddle lies below the gas's level.", "eV": {"r²SCAN+rVV10": -0.07, "HSE06-D3(BJ)": -0.11, "rev-vdW-DF2": -0.06, "RPBE": 0.3, "ωB97M-V": -0.01}, "agreement": "The slab's 4 methods with dispersion agree on the sign, and span 0.10 eV. RPBE, without dispersion, has the opposite sign to r²SCAN+rVV10.", "zero_point_term_to_add_eV": {"r²SCAN+rVV10": 0.0}}, {"quantity": "reverse barrier", "definition": "The energy of the saddle less that of the path's end.", "eV": {"r²SCAN+rVV10": 1.07, "HSE06-D3(BJ)": 1.13, "rev-vdW-DF2": 0.86, "RPBE": 0.76, "ωB97M-V": 1.04}, "agreement": "The slab's 4 methods with dispersion span 0.27 eV, or 25% of r²SCAN+rVV10's value.", "zero_point_term_to_add_eV": {"r²SCAN+rVV10": -0.06}}, {"quantity": "largest rise", "definition": "Each method's own largest rise from one state to a later one, between the reactants and the products, among the states that it calculated. In r²SCAN+rVV10 it's from intermediate 1 to the saddle.", "eV": {"r²SCAN+rVV10": 0.11, "HSE06-D3(BJ)": 0.11, "rev-vdW-DF2": 0.1, "RPBE": 0.3, "ωB97M-V": 0.2}, "agreement": "The slab's 4 methods with dispersion span 0.10 eV, or 91% of r²SCAN+rVV10's value.", "zero_point_term_to_add_eV": {"r²SCAN+rVV10": -0.02}}, {"quantity": "adsorption energy", "definition": "The energy of intermediate 1 less that of the reactants apart. It's negative where the gas binds, before it reacts. Only places near the reacting sites were searched.", "eV": {"r²SCAN+rVV10": -0.17, "HSE06-D3(BJ)": -0.22, "rev-vdW-DF2": -0.17, "RPBE": 0.09, "ωB97M-V": -0.21}, "agreement": "The slab's 4 methods with dispersion agree on the sign, and span 0.05 eV, or 29% of r²SCAN+rVV10's value. RPBE, without dispersion, has the opposite sign to r²SCAN+rVV10.", "zero_point_term_to_add_eV": {"r²SCAN+rVV10": 0.02}}, {"quantity": "reaction energy", "definition": "The energy of the path's end less that of the reactants apart. It's negative where the step releases energy. The product is the minimum in which this path ends, and may not be the lowest.", "eV": {"r²SCAN+rVV10": -1.13, "HSE06-D3(BJ)": -1.24, "rev-vdW-DF2": -0.92, "RPBE": -0.46, "ωB97M-V": -1.05}, "agreement": "The slab's 4 methods with dispersion agree on the sign, and span 0.32 eV, or 28% of r²SCAN+rVV10's value. RPBE, without dispersion, has the same sign as r²SCAN+rVV10.", "zero_point_term_to_add_eV": {"r²SCAN+rVV10": 0.06}}], "rate_constants": {"about": "log₁₀ of rates in s⁻¹ over one saddle at one site, by harmonic transition-state theory. Each takes its method's energies, and r²SCAN+rVV10's quantum vibrations of the atoms that the zero-point terms cover, with those under 50 cm⁻¹ raised to that. The spread is that of the methods with dispersion. It isn't the whole error, since tunnelling, other paths, anharmonic motion and the other atoms' entropy are left out. None is given where a barrier is too low for the theory, or from a molecule that the method binds by under 3kT. They haven't been checked against measurements, and aren't rates of growth or etching.", "tables": [{"of": "From the gas over the saddle. It's for a free site and an ideal gas at 1 Torr, and holds while adsorbed molecules mostly desorb again. None is given where they would mostly fill the site.", "rates": [{"celsius": 1100, "log10_per_second": {"r²SCAN+rVV10": 4.1, "HSE06-D3(BJ)": 4.3, "rev-vdW-DF2": 4.1, "RPBE": 2.7, "ωB97M-V": 3.9}, "spread_in_decades": 0.4}, {"celsius": 1350, "log10_per_second": {"r²SCAN+rVV10": 4.1, "HSE06-D3(BJ)": 4.3, "rev-vdW-DF2": 4.1, "RPBE": 3.0, "ωB97M-V": 4.0}, "spread_in_decades": 0.3}, {"celsius": 1600, "log10_per_second": {"r²SCAN+rVV10": 4.2, "HSE06-D3(BJ)": 4.3, "rev-vdW-DF2": 4.2, "RPBE": 3.2, "ωB97M-V": 4.1}, "spread_in_decades": 0.2}]}, {"of": "Backwards from the path's end over the saddle.", "rates": [{"celsius": 1100, "log10_per_second": {"r²SCAN+rVV10": 10.6, "HSE06-D3(BJ)": 10.3, "rev-vdW-DF2": 11.3, "RPBE": 11.7, "ωB97M-V": 10.7}, "spread_in_decades": 1.0}, {"celsius": 1350, "log10_per_second": {"r²SCAN+rVV10": 11.2, "HSE06-D3(BJ)": 11.0, "rev-vdW-DF2": 11.8, "RPBE": 12.1, "ωB97M-V": 11.3}, "spread_in_decades": 0.8}, {"celsius": 1600, "log10_per_second": {"r²SCAN+rVV10": 11.6, "HSE06-D3(BJ)": 11.5, "rev-vdW-DF2": 12.2, "RPBE": 12.4, "ωB97M-V": 11.7}, "spread_in_decades": 0.7}]}]}, "notes": ["Where two minima follow each other on the path, the saddle between them wasn't located. They can differ in conformation or in bonding.", "In the potential, 10 of the 10 paths that were found reached the product with no saddle."], "states": {"about": "All of these are r²SCAN+rVV10's, unless a key names another method. An atom's number is its place in the cell, and a bonded neighbour is any atom within about 1.3 times the sum of the covalent radii, which at a saddle can be a mere contact. Energies count from the surface before the step, with any arriving gas far away. An imaginary wavenumber is from DFT's curvature along a direction that the optimiser's model gave, so its size is a lower limit. Stiff vibrations are the harmonic ones above 1300 cm⁻¹, of the atoms around the reacting bonds alone. Bader's charges are left out where their basins were doubtful, and on a slab with covalent bonds between like atoms, where their signs can mislead. Löwdin's are on another scale, and are too positive by the electrons that their orbitals miss, as their mean shows. Atoms' moments are Hirshfeld's. A slab's gap and edges are those of the whole thin slab at its k-points, surface states and underside included, so they aren't the material's own. Those points omit Γ, so they can overstate even the slab's gap, and serve only to compare states. Where a molecule has no bound empty level, its LUMO is a state of its box. The dipole is the whole cell's, and is positive where its positive end is on top.", "in_order": [{"state": "the surface before the step", "is": "a minimum", "stiff_vibrations_per_cm": [2206], "bonded_neighbours_Å": {"Si11": "C23 1.89, C27 1.89, Si12 2.39"}, "loewdin_charges_e": {"Si11": 0.49, "mean of all atoms": 0.04}, "moments_muB": {"cell": 1.0, "Si11": 0.58}, "gap_eV": {"r²SCAN+rVV10": 1.61, "HSE06-D3(BJ)": 2.01}, "band_edges_from_the_vacuum_eV": {"r²SCAN+rVV10": {"highest_filled": -5.09, "lowest_empty": -3.47}, "HSE06-D3(BJ)": {"highest_filled": -5.32, "lowest_empty": -3.32}}, "dipole_e_Å": 0.11}, {"state": "the arriving gas", "is": "a molecule of C₂H₂", "stiff_vibrations_per_cm": [2062, 3416, 3518], "bonded_neighbours_Å": {"C144": "H147 1.06, C145 1.20"}, "loewdin_charges_e": {"C144": -0.16, "mean of all atoms": 0.05}, "homo_lumo_gap_eV": {"r²SCAN+rVV10": 7.35, "HSE06-D3(BJ)": 7.76}}, {"state": "the path's start", "is": "a minimum", "energy_eV": -0.13, "lengths_Å": {"C144–Si11": 3.7}}, {"state": "intermediate 1", "is": "a minimum", "energy_eV": -0.17, "lengths_Å": {"C144–Si11": 3.65}, "stiff_vibrations_per_cm": [2050, 2213, 3413, 3510], "bonded_neighbours_Å": {"Si11": "C27 1.89, C23 1.89, Si12 2.38", "C144": "H147 1.06, C145 1.20"}, "loewdin_charges_e": {"Si11": 0.5, "C144": -0.16, "mean of all atoms": 0.04}, "moments_muB": {"cell": 1.0, "Si11": 0.57}, "gap_eV": {"r²SCAN+rVV10": 1.61, "HSE06-D3(BJ)": 2.01}, "dipole_e_Å": 0.14}, {"state": "the saddle", "is": "a saddle", "energy_eV": -0.07, "lengths_Å": {"C144–Si11": 2.72}, "imaginary_wavenumber_per_cm": 203, "stiff_vibrations_per_cm": [1932, 2195, 3380, 3463], "bonded_neighbours_Å": {"Si11": "C27 1.90, C23 1.90, Si12 2.37", "C144": "H147 1.07, C145 1.21"}, "loewdin_charges_e": {"Si11": 0.54, "C144": -0.19, "mean of all atoms": 0.04}, "moments_muB": {"cell": 1.0, "Si11": 0.45, "C145": 0.22}, "gap_eV": {"r²SCAN+rVV10": 1.48, "HSE06-D3(BJ)": 1.84}, "dipole_e_Å": 0.2}, {"state": "the path's end", "is": "a minimum", "energy_eV": -1.13, "lengths_Å": {"C144–Si11": 1.89}, "stiff_vibrations_per_cm": [1606, 2193, 3084, 3207], "bonded_neighbours_Å": {"Si11": "C144 1.89, C27 1.89, C23 1.90, Si12 2.36", "C144": "H147 1.09, C145 1.30, Si11 1.89"}, "loewdin_charges_e": {"Si11": 0.8, "C144": -0.41, "mean of all atoms": 0.04}, "moments_muB": {"cell": 1.0, "C145": 0.76}, "gap_eV": {"r²SCAN+rVV10": 2.49, "HSE06-D3(BJ)": 3.03}, "dipole_e_Å": 0.1}]}, "structures": {"about": "Positions in Å of the reacting groups and the atoms that hold them, with the vacuum along +z. The slab is periodic in its plane, so two bonded atoms may be printed a cell apart. The minima and saddles are r²SCAN+rVV10's.", "the path's start": "Si11 6.50 6.16 13.79; Si12 8.88 6.16 13.79; C23 6.17 4.61 12.76; C27 6.17 7.71 12.75; C144 5.71 5.88 17.39; C145 5.93 4.74 17.70; H146 6.12 3.73 17.96; H147 5.51 6.90 17.14", "the saddle": "Si11 6.50 6.16 13.80; Si12 8.88 6.16 13.78; C23 6.17 4.61 12.77; C27 6.17 7.71 12.75; C144 6.10 5.88 16.48; C145 6.98 5.14 16.89; H146 7.80 4.49 17.08; H147 5.25 6.52 16.47", "the path's end": "Si11 6.54 6.17 13.81; Si12 8.90 6.15 13.77; C23 6.17 4.62 12.79; C27 6.17 7.70 12.77; C144 5.92 6.25 15.59; C145 6.52 5.55 16.52; H146 7.34 4.85 16.59; H147 5.10 6.91 15.85"}, "run_times": ["relaxations with the learned potential PET-MAD and D3(BJ) (143 atoms): 43 s on 8 vCPUs (AMD EPYC).", "search for the step's paths with the learned potential PET-MAD and D3(BJ) (147 atoms): 1,042 s on 16 vCPUs (AMD EPYC).", "r²SCAN+rVV10 relaxation in our DFT code, with the learned potential PET-MAD choosing the steps (143 atoms): 181 s on 16 vCPUs (AMD EPYC).", "r²SCAN+rVV10 single point in our DFT code, with a search for lower electronic states, 5 runs (143 to 147 atoms): 194 to 447 s each on 16 vCPUs (AMD EPYC, AMD EPYC 9755, Intel Xeon).", "r²SCAN+rVV10 relaxation of a molecule in our DFT code, with the learned potential PET-MAD choosing the steps (4 atoms): 30 s on 8 vCPUs (AMD EPYC).", "r²SCAN+rVV10 single point of a molecule in our DFT code, with a search for lower electronic states (4 atoms): 27 s on 8 vCPUs (AMD EPYC).", "r²SCAN+rVV10 search for saddles and their ends in our DFT code, with the learned potential PET-MAD choosing the steps (147 atoms): 4,500 s on 16 vCPUs (Intel Xeon).", "rev-vdW-DF2 single point of a molecule in our DFT code, with a search for lower electronic states (4 atoms): 10 s on 8 vCPUs (AMD EPYC).", "RPBE single point of a molecule in our DFT code, with a search for lower electronic states (4 atoms): 5 s on 8 vCPUs (AMD EPYC).", "HSE06-D3(BJ) single point of a molecule in our DFT code, with a search for lower electronic states (4 atoms): 11 s on 8 vCPUs (AMD EPYC).", "ωB97M-V single point of a molecule in our DFT code, with a search for lower electronic states (4 atoms): 32 s on 8 vCPUs (AMD EPYC).", "rev-vdW-DF2 single point in our DFT code, with a search for lower electronic states (143 atoms): 141 s on 16 vCPUs (Intel Xeon).", "RPBE single point in our DFT code, with a search for lower electronic states (143 atoms): 157 s on 16 vCPUs (Intel Xeon).", "HSE06-D3(BJ) single point in our DFT code, with a search for lower electronic states (143 atoms): 34 s on one H100.", "ωB97M-V single point in our DFT code, with a search for lower electronic states (143 atoms): 78 s on one H100.", "rev-vdW-DF2 single points on 3 structures in our DFT code, with a search for lower electronic states (147 atoms): 514 s on 16 vCPUs (Intel Xeon).", "RPBE single points on 3 structures in our DFT code, with a search for lower electronic states (147 atoms): 402 s on 16 vCPUs (AMD EPYC).", "HSE06-D3(BJ) single points on 3 structures in our DFT code, with a search for lower electronic states (147 atoms): 56 s on one H100.", "ωB97M-V single points on 3 structures in our DFT code, with a search for lower electronic states (147 atoms): 212 s on one H100.", "r²SCAN+rVV10 force constants by finite differences in our DFT code, 4 runs (143 to 147 atoms): 1,467 to 4,415 s each on 16 vCPUs (AMD EPYC, Intel Xeon, Intel Xeon 6975P-C).", "r²SCAN+rVV10 force constants by finite differences in our DFT code (4 atoms): 42 s on 8 vCPUs (AMD EPYC)."]}